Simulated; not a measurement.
{"formula": "AlAm2TaO6", "space_group": "I4/m", "property": "magnetic ground state among collinear orders", "method": {"name": "r²SCAN", "program": "dft", "known_error": "On compounds of Ce, Yb and the actinides in our tests, it told rightly whether a magnet has a net moment or is an antiferromagnet in 29 of 41, and gave moments to 30 of 43 that have no magnetic order."}, "notes": ["The moments are spins alone, and a site's is that within a sphere whose radius is about 0.4 of its atom's shortest bond.", "The values with spin–orbit coupling rest on a further run, with no atom moved and the spins started along c. All the others leave it out.", "Nearly all the compounds of Am from which the hull is built are copies of like elements' compounds, so a missing competing phase is likelier than usual.", "A partly filled 5f shell has several states in r²SCAN, and a calculation can end in one that is up to 0.1 eV per atom above the lowest, with another gap and another ranking of the magnetic orders. In our tests against measurement, r²SCAN bound trivalent americium too weakly, by about 0.8 eV for each Am atom, and tetravalent by 0.4. So it can make americium divalent where it really isn't.", "The moments on americium are the spins alone, without the orbital moment. In trivalent americium, the usual kind, the orbital moment cancels the spin, so americium may really have no moment.", "r²SCAN puts the filled 5f levels of americium too high and the empty ones too low, so the real gap may be much wider than r²SCAN's, as it was by 1.5 to 2 eV in our tests of three dioxides.", "The ground state's two gaps alone don't show whether spin–orbit coupling has inverted the bands.", "With spin–orbit coupling a gap in r²SCAN is usually too narrow, unless the bands are inverted, so it needn't be nearer the real one than the gap without."], "caution": "Some of these results are doubtful; see the notes after them.", "values": {"magnetic_order": "antiferromagnetic", "kind_of_order_is_decided_in_this_method": true, "net_moment_μB_per_formula_unit": 0.0, "site_moments_μB": {"Am": [6.24, -6.24]}, "with_spin_orbit": {"sizes_of_spin_moments_μB": {"Am": 6.04}}, "without_it_on_the_same_k_points": {"sizes_of_spin_moments_μB": {"Am": 6.24}}, "list_of_orders": [{"order": "the ground state's order (spins opposed in all of the Am–Am pairs at 3.89 Å, all at 3.92 Å, none at 5.49 Å and none at 5.52 Å)", "energy_meV_per_magnetic_atom": -1.5}, {"order": "parallel spins", "energy_meV_per_magnetic_atom": 0}, {"order": "spins opposed in none of the Am–Am pairs at 3.89 Å, half at 3.92 Å, none at 5.49 Å and half at 5.52 Å", "energy_meV_per_magnetic_atom": 3.5}, {"order": "spins opposed in half of the Am–Am pairs at 3.89 Å, half at 3.92 Å, half at 5.49 Å and half at 5.52 Å", "energy_meV_per_magnetic_atom": 6.8}]}, "structure": {"cell": {"a": 5.493, "c": 7.842}, "sites": [["Al", "2a", 0, 0, 0], ["Am", "4d", 0, 0.5, 0.25], ["Ta", "2b", 0, 0, 0.5], ["O", "4e", 0, 0, 0.2443], ["O", "8h", 0.2116, 0.2763, 0]], "relaxed_in": "r²SCAN", "starting_structure": "a guess, made by putting other elements into another crystal's structure, with its cell estimated from like compounds, by learned potentials and a fit to DFT's volumes"}, "ground_state": {"method": "r²SCAN", "program": "dft", "energy_above_hull_meV_per_atom": 0}, "notes_on_the_results": {"notes": ["By their coarse meshes of k-points, the list's energies can be several meV off.", "Spins are opposed in all of the Am–Am pairs at 3.88 Å and in all at 3.92 Å. The spins form alternating (101) layers, 2.2 Å apart. The pairs that O bridges at over 140° are Am–O–Am at 5.49 Å (178°) and 5.52 Å (172°), all parallel.", "This is the lowest state found from nine collinear starts. The list's distances and energies, per Am, are from rougher runs with fewer k-points, on the structure relaxed from parallel spins. With the two compared states relaxed and with the full k-points, this state lies 1.7 meV per Am below parallel spins. The list leaves out further states, from +6.9 up."]}}